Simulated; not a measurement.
{"formula": "Y4AgS2", "space_group": "Cmcm", "property": "optical response and colour of a metal", "method": {"name": "r²SCAN", "program": "dft", "known_error": "In our tests on 21 metals, its reflectance near 633 nm missed the measured one by 4 percentage points in the median, but by 19 to 28 in copper, TiN and AuAl₂, and in an earlier test by 38 in VN."}, "notes": ["The spectrum is that of independent particles, without local fields or spin–orbit coupling. The free electrons' damping isn't calculated, but taken as 0.1 eV. The transitions between bands are smeared by 0.1 eV, and their lifetimes, which would smooth peaks and dips, are left out.", "A reflectance is a flat surface's at normal incidence, and the colour is that of its mirror reflection in daylight. They and ε are means over polarisations. The film is free-standing and has that mean ε, and the sunlight is AM1.5G. The sphere is far smaller than the wavelength, and a value for a range is a mean over photon energy.", "The lowest plasmon is taken as the first energy at which ε₁ rises through zero with an ε₂ under 2, or under 5 if that zero is sharp. The strongest peak of energy loss can lie far higher. Over 8 eV ε₁ often grazes zero, so the plasmon can be many eV wide, and another zero could have counted. Its energy hasn't been tested against measurement."], "values": {"unscreened_plasma_energy_of_free_electrons_eV": 2.18, "least_unscreened_plasma_energy_over_polarisations_eV": 1.61, "polarisation_of_plasmon_and_onset": "along a", "lowest_plasmon_eV": 12.74, "interband_onset_eV": null, "reflectance_percent": {"450 nm": 34, "550 nm": 39, "633 nm": 38, "650 nm": 41}, "permittivity_at_633_nm": {"ε1": 0.2, "ε2": 7.9}, "interband_ε2": {"0.5 eV": 48, "0.75 eV": 29, "1 eV": 28, "1.25 eV": 20, "1.5 eV": 15, "2 eV": 8.0, "3 eV": 6.6, "5 eV": 5.8}, "colour_CIELAB": {"L*": 68, "a*": -1, "b*": 5, "C*": 5}, "sunlight_absorbed_by_an_opaque_piece_percent": 51, "daylight_through_a_10_nm_film_percent": 46, "width_of_hyperbolic_range_eV": 0.0, "absorption_of_a_small_sphere_in_water_um2_per_um3": {"400 to 700 nm": 26, "700 to 1350 nm": 8.8}, "mean_interband_ε2_from_800_to_2500_nm": 26}, "structure": {"cell": {"a": 3.909, "b": 12.826, "c": 13.656}, "sites": [["Y", "4a", 0, 0, 0], ["Y", "4c", 0, 0.4382, 0.25], ["Y", "8f", 0, 0.2723, 0.6194], ["Ag", "4c", 0, 0.112, 0.25], ["S", "8f", 0, 0.3634, 0.0598]], "relaxed_in": "r²SCAN", "starting_structure": "a calculated one from the Alexandria database"}, "ground_state": {"method": "r²SCAN", "program": "dft", "energy_above_hull_meV_per_atom": 1, "magnetic_order": "none"}, "notes_on_the_results": {"notes": ["The free electrons' plasma energy is 2.18 eV (3.0 along a, 1.7 along b and 1.6 along c). The plasmon is given for light polarised along a, where the crystal conducts best. That polarisation's ε₁ first rises through zero at 2.97 eV, but with an ε₂ of 5.1 that is too damped to count as a plasmon. The lowest zero that is sharp, or has little loss, is the plasmon at 12.74 eV.", "For light polarised along a, the ε₂ of the transitions between bands is already over 1 at 0.3 eV, the lowest energy that is looked at, so no onset is given. A clear window, in which it stays under 1 just above the plasmon, is looked for only where the plasmon lies under 5 eV.", "At 633 nm, by axis, ε is −0.94 + 8.7i along a, −0.81 + 6.6i along b and 2.3 + 8.4i along c. Depending on the polarisation, it reflects 42% along a, 38% along b and 35% along c, a contrast of 7 points.", "The absorption of a small sphere of it in water has no strong, clear peak between 0.5 and 5 eV. The sphere's plasmon needs ε₁ near −3.5 and a small ε₂.", "From 1.81 eV to 2.97 eV, ε₁ is negative for one polarisation and positive for another, and that is the widest of several such stretches. But to count as hyperbolic it has to be larger in size than ε₂ in both, and no such range is 0.05 eV wide. Within that stretch it comes nearest at 2.60 eV, where ε is −1.6 + 7.2i along a, 2.1 + 5.9i along b and 2.1 + 8.4i along c."]}, "run_times": {"this_property": ["r²SCAN single point with independent-particle optics (14 atoms, 192 k-points, 212 bands, k·p interpolation between the k-points): 4.0 min on 4 vCPUs (AMD EPYC)."]}}